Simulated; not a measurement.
{"formula": "Ru2Si3", "space_group": "Pbcn", "property": "relaxed structure and ground state", "method": {"name": "vdW-DF2", "program": "VASP 6.6.1", "in_general": "The crystal is relaxed with density functional theory in VASP, a plane-wave PAW code, using vdW-DF2, a nonlocal van der Waals functional, with spin. DFT starts from a learned potential's guess (PET-MAD or PET-OMat) where that lies near the starting structure, and from the starting structure too where the guess goes far. A few collinear magnetic orders are tried wherever a moment survives, and the relaxation keeps the starting symmetry unless such an order lowers it. All this is at 0 K, for perfectly ordered crystals, without zero-point energy, spin–orbit coupling or a Hubbard U. VASP gives the energies, forces and stresses, and our own optimiser moves the atoms and the cell, with the stress corrected for the finite cutoff."}, "structure": {"cell": {"a": 11.452, "b": 9.182, "c": 5.711}, "sites": [["Ru", "4c", 0, 0.0392, 0.25], ["Ru", "4c", 0, 0.5759, 0.25], ["Ru", "8d", 0.2449, 0.1877, 0.2427], ["Si", "8d", 0.0745, 0.2069, 0.9457], ["Si", "8d", 0.1327, 0.3976, 0.4028], ["Si", "8d", 0.1791, 0.0643, 0.5927]], "relaxed_in": "vdW-DF2", "starting_structure": "a calculated one from the Materials Project", "before_relaxation": {"space_group": "Pbcn", "cell": {"a": 11.091, "b": 8.951, "c": 5.543}, "sites": [["Ru", "4c", 0, 0.0399, 0.25], ["Ru", "4c", 0, 0.5762, 0.25], ["Ru", "8d", 0.2456, 0.1878, 0.2369], ["Si", "8d", 0.0741, 0.2056, 0.9418], ["Si", "8d", 0.1321, 0.3962, 0.3963], ["Si", "8d", 0.1797, 0.0628, 0.5868]]}}, "values": {"volume_Å3_per_atom": 15.01, "density_g_per_cm3": 6.34, "formation_energy_eV_per_atom": -0.293, "band_gap_eV": 0.57, "least_direct_gap_eV": 0.57, "magnetic_order": "none"}, "notes_on_the_results": {"notes": ["Relaxed Ru₂Si₃: space group Pbcn, 40 atoms in the primitive cell, 15.01 Å³ per atom, 6.34 g/cm³", "Neighbours: Ru1 has 8 Si at 2.43 to 2.84 Å and 4 Ru (2 at 2.94 and 2 at 3.12 Å). Ru2 has 6 Si (2 at 2.40, 2 at 2.44 and 2 at 2.51 Å) and 4 Ru (2 at 3.10 and 2 at 3.18 Å). Ru3 has 7 Si at 2.42 to 2.59 Å and 4 Ru (2 at 3.08, 1 at 3.10 and 1 at 3.12 Å). Si1 has 5 Ru at 2.44 to 2.66 Å and 3 Si (1 at 2.69, 1 at 2.81 and 1 at 2.89 Å). Si2 has 4 Ru at 2.40 to 2.52 Å and 2 Si at 2.81 and 2.86 Å. Si3 has 5 Ru at 2.42 to 2.84 Å and 4 Si at 2.69 to 2.89 Å.", "Formation energy: −0.293 eV per atom, from hcp Ru (space group P6_3/mmc) and Si (space group Fd-3m).", "Magnetism: no moments survive from a start with parallel spins.", "Band gap (vdW-DF2): 0.57 eV, direct, at Γ."]}, "run_times": {"this_calculation": ["The learned potential PET-MAD, first guess at the structure, which DFT may not use (40 atoms): 13 s on 4 vCPUs (AMD EPYC).", "VASP, vdW-DF2 single point, 2 runs (40 atoms): 4.6 min (8 k-points, spin-polarised, light settings) and 6.2 min (32 k-points) on 32 vCPUs (AMD EPYC).", "The learned potential PET-OMat, finite-difference Hessian to precondition DFT's relaxation (40 atoms): 16 s on 4 vCPUs (AMD EPYC).", "VASP, vdW-DF2 relaxation (40 atoms, 16 k-points, 5 steps): 17 min on 32 vCPUs (AMD EPYC).", "VASP, vdW-DF2 single point with band energies (40 atoms, 32 k-points, bands at 73 k-points): 18 min on 32 vCPUs (AMD EPYC).", "Together these used 24 vCPU-hours."]}}